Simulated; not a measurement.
{"formula": "ErS", "space_group": "Fm-3m", "property": "plasma frequency and Fermi velocity", "method": {"name": "r²SCAN", "program": "Our DFT code and BoltzTraP2 26.3.1", "known_error": "In our tests on 28 metals, its plasma frequencies missed the measured ones by 13% in the median and were mostly too high, most of all in the magnets Fe and FeSn, at 1.7 and 2.6 times the measured."}, "notes": ["BoltzTraP2 interpolated the bands from 165 irreducible k-points. The sums over the Fermi surface are at 300 K, without spin–orbit coupling. The plasma frequency is Drude's, unscreened. All electrons are taken to have one mean free path λ, which isn't calculated. Correlations that make electrons heavier are left out.", "The remaining notes are on the crystal's structure and ground state.", "Er is calculated as trivalent, with its 4f electrons held in the core, so their moment and levels are left out. Its PAW file is pslibrary's, regenerated with an added f projector that was set by agreement with VASP."], "values": {"plasma_frequency_eV": 7.27, "rms_fermi_velocity_1e5_m_per_s": 9.84, "resistivity_times_mean_free_path_1e-16_ohm_m2": 9.65}, "structure": {"cell": {"a": 5.44}, "sites": [["Er", "4a", 0, 0, 0], ["S", "4b", 0.5, 0.5, 0.5]], "relaxed_in": "r²SCAN", "starting_structure": "a measured one from the Crystallography Open Database"}, "ground_state": {"method": "r²SCAN", "program": "our DFT code", "energy_above_hull_meV_per_atom": 0, "magnetic_order_without_4f_moments": "none"}, "run_times": {"this_property": ["Our DFT code, r²SCAN single point with band energies, 3 runs (2 atoms, 10×10×10 k-mesh): from 3 s (bands at 72 k-points) to 4 s (bands at 320 k-points) on 4 vCPUs (AMD EPYC), summing to 10 s.", "BoltzTraP2, band interpolation and Boltzmann transport, 2 runs (2 atoms, 3 bands): 8 s (72 irreducible k-points) and 8 s (165 irreducible k-points) on 4 vCPUs (Intel Xeon).", "Together these used 1.7 vCPU-minutes."]}}